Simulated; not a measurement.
{"formula": "CuAg2Au9", "space_group": "P4/mmm", "property": "electric field gradients and quadrupole couplings", "method": {"name": "r²SCAN", "program": "dft", "known_error": "These runs use's own PAW data, which differ from the ground state's."}, "notes": ["The gradients are for atoms at rest. Vzz is the tensor's principal value of largest size. A coupling is the size of eQVzz/h, for the isotope's tabulated quadrupole moment Q (Stone, IAEA, INDC(NDS)-0833, 2021). A site's number counts its element's sites in the structure's order.", "Spin–orbit coupling is left out, which can move the gradients at and beside Au. In our tests it moved some heavy elements' by next to nothing, and Bi's in Bi₂Se₃ by over half."], "caution": "Some of these results are doubtful; see the notes after them.", "structure": {"cell": {"a": 4.081, "c": 12.235}, "sites": [["Cu", "1a", 0, 0, 0], ["Ag", "2g", 0, 0, 0.3298], ["Au", "1c", 0.5, 0.5, 0], ["Au", "2e", 0, 0.5, 0.5], ["Au", "2h", 0.5, 0.5, 0.3296], ["Au", "4i", 0, 0.5, 0.159]], "relaxed_in": "r²SCAN", "starting_structure": "a calculated one from the Alexandria database"}, "values": {"sites": {"Cu": {"Vzz_1e21_V_per_m2": null}, "Ag": {"Vzz_1e21_V_per_m2": null}, "Au1": {"Vzz_1e21_V_per_m2": -5.61, "asymmetry": 0.0, "Vzz_axis": "along c", "isotope": "197Au", "quadrupole_coupling_size_MHz": 74.2, "highest_NQR_line_MHz": 37.1}, "Au2": {"Vzz_1e21_V_per_m2": -4.35, "asymmetry": 0.31, "Vzz_axis": "at right angles to c", "isotope": "197Au", "quadrupole_coupling_size_MHz": 57.5, "highest_NQR_line_MHz": 29.2}, "Au3": {"Vzz_1e21_V_per_m2": -3.75, "asymmetry": 0.0, "Vzz_axis": "along c", "isotope": "197Au", "quadrupole_coupling_size_MHz": 49.6, "highest_NQR_line_MHz": 24.8}, "Au4": {"Vzz_1e21_V_per_m2": -5.44, "asymmetry": 0.05, "Vzz_axis": "at right angles to c", "isotope": "197Au", "quadrupole_coupling_size_MHz": 72.0, "highest_NQR_line_MHz": 36.0}}}, "ground_state": {"method": "r²SCAN", "program": "dft", "energy_above_hull_meV_per_atom": 9, "magnetic_order": "none"}, "notes_on_the_results": {"notes": ["In 10²¹ V/m², Vzz comes out as −0.07 (asymmetry 0.00) at Cu and +0.15 (asymmetry 0.00) at Ag. That isn't given as a value, since it changes much with the k-points.", "At Au2, a coarser mesh of k-points changes the gradient by 12%.", "At Au3, a coarser mesh of k-points changes the gradient by 6%.", "At Au4, a coarser mesh of k-points changes the gradient by 7%.", "By Löwdin's projections in the DFT code, Au1's d orbitals hold 9.76 electrons, and dxy + dx²−y² − (dxz + dyz)/2 − dz² is +0.02, with z along the axis of Vzz; Au2's d orbitals hold 9.78 electrons, and dxy + dx²−y² − (dxz + dyz)/2 − dz² is +0.01, with z along the axis of Vzz; Au4's d orbitals hold 9.77 electrons, and dxy + dx²−y² − (dxz + dyz)/2 − dz² is +0.01, with z along the axis of Vzz. These counts move charge from anions to cations, so they compare only between sites with like neighbours, and to about 0.03 electron. A positive imbalance makes Vzz more positive, but uneven p orbitals, which aren't counted, often outweigh it.", "The gradient at Au1, Au2, Au3 and Au4 is less sure than the known error says. Those of linear gold(I) were 11 to 38% too small, and those of square-planar gold(III) up to 1.9 mm/s off, most of all where the measured one is near zero."]}, "run_times": {"this_property": ["r²SCAN single point with electric field gradients (12 atoms, 968 k-points): 99 s on 4 vCPUs (Intel Xeon).", "r²SCAN single point with electric field gradients on a coarser k-mesh as a check (12 atoms, 432 k-points): 16 s on 4 vCPUs (Intel Xeon).", "r²SCAN single point (12 atoms, 432 k-points): 74 s on 4 vCPUs (Intel Xeon).", "Together these used 13 vCPU-minutes."]}}